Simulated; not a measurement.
{"formula": "Na2PdAuIn4", "space_group": "Amm2", "property": "electric field gradients and quadrupole couplings", "method": {"name": "r²SCAN", "program": "our DFT code", "known_error": "These runs use's own PAW data, which differ from the ground state's."}, "notes": ["The gradients are for atoms at rest. Vzz is the tensor's principal value of largest size. A coupling is the size of eQVzz/h, for the isotope's tabulated quadrupole moment Q (Stone, IAEA, INDC(NDS)-0833, 2021). A site's number counts its element's sites in the structure's order.", "Spin–orbit coupling is left out, which can move the gradients at and beside Au and In. In our tests it moved some heavy elements' by next to nothing, and Bi's in Bi₂Se₃ by over half."], "caution": "Some of these results are doubtful; see the notes after them.", "structure": {"cell": {"a": 8.018, "b": 4.395, "c": 10.25}, "sites": [["Na", "2a", 0, 0, 0], ["Na", "2b", 0.5, 0, 0.1328], ["Pd", "2a", 0, 0, 0.2839], ["Au", "2b", 0.5, 0, 0.8468], ["In", "4c", 0.1911, 0, 0.7078], ["In", "4c", 0.2965, 0, 0.4217]], "relaxed_in": "r²SCAN", "starting_structure": "a calculated one from the Open Quantum Materials Database"}, "values": {"sites": {"Na1": {"Vzz_1e21_V_per_m2": 0.95, "asymmetry": 0.85, "isotope": "23Na", "quadrupole_coupling_size_MHz": 2.38, "highest_NQR_line_MHz": 1.33}, "Na2": {"Vzz_1e21_V_per_m2": 0.82, "asymmetry": 0.88, "isotope": "23Na", "quadrupole_coupling_size_MHz": 2.05, "highest_NQR_line_MHz": 1.15}, "Pd": {"Vzz_1e21_V_per_m2": 4.65, "asymmetry": 0.52, "isotope": "105Pd", "quadrupole_coupling_size_MHz": 74.3, "highest_NQR_line_MHz": 21.3}, "Au": {"Vzz_1e21_V_per_m2": 20.0, "asymmetry": 0.14, "Vzz_axis": "along c (towards a neighbouring Na)", "isotope": "197Au", "quadrupole_coupling_size_MHz": 265, "highest_NQR_line_MHz": 133}, "In1": {"Vzz_1e21_V_per_m2": 5.65, "asymmetry": 0.61, "isotope": "115In", "quadrupole_coupling_size_MHz": 105, "highest_NQR_line_MHz": 17.0}, "In2": {"Vzz_1e21_V_per_m2": -5.64, "asymmetry": 0.06, "isotope": "115In", "quadrupole_coupling_size_MHz": 105, "highest_NQR_line_MHz": 17.5}}}, "ground_state": {"method": "r²SCAN", "program": "our DFT code", "energy_above_hull_meV_per_atom": 3, "magnetic_order": "none"}, "notes_on_the_results": {"notes": ["By Löwdin's projections in our DFT code, Au's d orbitals hold 9.67 electrons, and dxy + dx²−y² − (dxz + dyz)/2 − dz² is −0.07, with z along the axis of Vzz. These counts move charge from anions to cations, so they compare only between sites with like neighbours, and to about 0.03 electron. A positive imbalance makes Vzz more positive, but uneven p orbitals, which aren't counted, often outweigh it.", "The gradient at Pd is what is left of large parts that cancel. In our repeats of gradients over 0.3 × 10²¹ V/m² that passed our other checks, our DFT code's and VASP's sizes differed by over a quarter at 3 of 36 sites of Pd.", "The gradient at Au is less sure than the known error says. Those of linear gold(I) were 11 to 38% too small, and those of square-planar gold(III) up to 1.9 mm/s off, most of all where the measured one is near zero.", "At Na1, Na2, Pd, In1 and In2, a coarser mesh of k-points may change the gradient by up to a quarter, or by 0.04 × 10²¹ V/m² where it is small.", "Where the asymmetry is near 1, Vzz's sign and axis say little."]}, "run_times": {"this_property": ["Our DFT code, r²SCAN single point with electric field gradients (8 atoms, 2,240 k-points): 2.5 min on 4 vCPUs (Intel Xeon).", "Our DFT code, r²SCAN single point with electric field gradients on a coarser k-mesh as a check (8 atoms, 1,024 k-points): 61 s on 4 vCPUs (Intel Xeon).", "Our DFT code, r²SCAN single point (8 atoms, 480 k-points): 65 s on 4 vCPUs (Intel Xeon).", "Together these used 19 vCPU-minutes."]}}